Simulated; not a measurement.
{"formula": "La2Pt2Al", "space_group": "C2/c", "property": "plasma frequency and Fermi velocity", "method": {"name": "r²SCAN", "program": "The DFT code and BoltzTraP2 26.3.1", "known_error": "In our tests on 28 metals, its plasma frequencies missed the measured ones by 13% in the median and were mostly too high, most of all in the magnets Fe and FeSn, at 1.7 and 2.6 times the measured."}, "notes": ["BoltzTraP2 interpolated the bands from 1944 irreducible k-points. The sums over the Fermi surface are at 300 K, without spin–orbit coupling. The plasma frequency is Drude's, unscreened. All electrons are taken to have one mean free path λ, which isn't calculated. Correlations that make electrons heavier are left out."], "values": {"plasma_frequency_eV": 2.63, "rms_fermi_velocity_1e5_m_per_s": 3.12, "resistivity_times_mean_free_path_1e-16_ohm_m2": 23.3, "lowest_plasma_frequency_eV": 2.41, "highest_plasma_frequency_eV": 2.98, "resistivity_times_mean_free_path_along_best_axis_1e-16_ohm_m2": 19.4, "resistivity_times_mean_free_path_along_worst_axis_1e-16_ohm_m2": 26.9}, "structure": {"cell": {"a": 9.986, "b": 5.83, "c": 8.175, "beta": 104.26}, "sites": [["La", "8f", 0.1498, 0.1386, 0.1504], ["Pt", "8f", 0.129, 0.3703, 0.5024], ["Al", "4e", 0, 0.6336, 0.25]], "relaxed_in": "r²SCAN", "starting_structure": "a calculated one from the Alexandria database"}, "ground_state": {"method": "r²SCAN", "program": "dft", "energy_above_hull_meV_per_atom": 55, "magnetic_order": "none"}, "notes_on_the_results": {"notes": ["The plasma frequency is 2.98 eV at 4° from c, 2.48 along b and 2.41 at 4° from the normal to the bc plane, with a root mean square of 2.63. On their own k-mesh, these sums have 0.63 states per eV and atom at the Fermi level.", "The resistivity times λ is 19.4 × 10⁻¹⁶ Ω m² at 4° from c, 24.9 at 4° from the normal to the bc plane and 26.9 along b, with a harmonic mean of 23.3."]}, "run_times": {"this_property": ["r²SCAN single point with band energies, 8 runs (10 atoms, 196 k-points): from 13 s (bands at 93 k-points) to 33 s (bands at 972 k-points) on 16 vCPUs (AMD EPYC), summing to 3.0 min.", "BoltzTraP2, band interpolation and Boltzmann transport, 4 runs (10 atoms, 8 bands): from 3 s (93 irreducible k-points) to 15 s (1,944 irreducible k-points) on 4 vCPUs (Intel Xeon), summing to 26 s.", "Together these used 49 vCPU-minutes."]}}